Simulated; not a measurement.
{"material": "amorphous SiO₂/largely crystalline HfO₂ with an oxide layer of 50% Gd and 50% Sm, at 3.6×10¹⁴ cations/cm²", "family": "thinner and thicker dipole layers between amorphous silica and largely crystalline hafnia", "design": {"dopant": "Sm", "codopant": "Gd", "share": 50, "cations": 4}, "added_cations_1e14_per_cm2": {"Gd": 1.81, "Sm": 1.81}, "method": "Learned potentials made this structure. NEP89 quenched the two films, and PET-MAD relaxed them, and then, with every mass set to 25 u, melted the middle of the stack at 5000 K, held it at 3200 K for 4.5 ps, cooled it to 1400 K in 9 ps and then to 100 K, and relaxed it. r²SCAN in VASP at 420 eV (PAW, Γ point, dipole correction) then relaxed it for up to 12 steps, towards 0.12 eV/Å. Atoms tagged 0 stayed where the potentials put them, and those tagged 2 moved as one body. A threshold shift is the vacuum step of a blank, which is the same stack with a layer of HfO₂, less this stack's. The learned potential is poor for open 4f shells, so it melted Y in place of Gd, and only the DFT relaxation tells the two apart. There Gd is trivalent, with its 4f electrons held in the core, so their levels are left out of the gap. The learned potential is poor for open 4f shells, so it melted Y in place of Sm, and only the DFT relaxation tells the two apart. There Sm is trivalent, with its 4f electrons held in the core, so their levels are left out of the gap. Our DFT code has no PAW file of Eu, Gd or Yb with 4f in the core, so VASP calculated these cells. The undoped ones are our DFT code's. The blank's layer has as many cations as this one. What HSE06 adds to the blank is taken from a blank with eight. No cell was tested for whether bonds still join the silica to the hafnia.", "check_against_measurements": "At this dose the method failed its check. With La, Al and Y, mean shifts from the blank were 0.165 V off, where predicting no shift gives 0.166, though the three came out in the measured order. From the stack with no layer, which wasn't the check's zero, they were 0.05 V off. The measured values were interpolated or scaled from other doses, and the other elements and quantities are unchecked at this one. Measured with Gd alone, in other stacks: about −0.35 V from a cap of unknown dose, though +0.11 V without the gate's silicon overlayer (Caraveo-Frescas et al., Applied Physics Letters, 2012). No measured shift was compared for Sm.", "limits": "There is no silicon channel, gate metal or fixed charge, and the layer was put at the interface by hand. The potentials have no explicit long-range electrostatics. PET-MAD's energies favour large dipoles more than r²SCAN's do, so it probably exaggerates differences between layers. The slab's free faces can set its gap. The melt's height is fixed by an assumed volume for each oxide, which the added thickness mostly repeats.", "note": "This is one small glass. Its step scatters from glass to glass by 0.6 to 1.2 V, depending on the layer, so only the mean of many is a prediction. A state's shares are of its weight inside VASP's PAW spheres, and another division would give other shares.", "caution": "Some of these results are doubtful; see the notes after them.", "zero_of_the_shifts": "The blank only adds HfO₂ to HfO₂, which should shift nothing, yet its vacuum step lies 0.21 ± 0.05 V from that of the stack with no layer, for an unknown cause. So the zero of these shifts is unsure by about that much, and those from the blank were mostly more negative than the measured ones.", "threshold_shift_of_all_cells_V": {"mean": -0.301, "standard_error": 0.076, "cells": 128, "mean_from_the_stack_with_no_layer": -0.088}, "r2SCAN": {"vacuum_step_hafnia_less_silica_eV": -0.163, "slab_gap_eV": 3.624, "highest_filled_state_shares": {"O": 0.93, "Si": 0.0, "Hf": 0.07, "Sm": 0.0, "Gd": 0.0}, "lowest_empty_state_shares": {"O": 0.63, "Si": 0.3, "Hf": 0.01, "Sm": 0.04, "Gd": 0.02}, "threshold_shift_V": -0.5, "largest_force_left_eV_per_angstrom": 0.292, "dopants": {"Gd": {"effective_coordination_number": 4.43, "oxygen_bond_angstrom": 2.261, "share_of_its_oxygens_on_Si": 0.82, "share_of_its_oxygens_on_Hf": 0.36}, "Sm": {"effective_coordination_number": 5.08, "oxygen_bond_angstrom": 2.3, "share_of_its_oxygens_on_Si": 0.8, "share_of_its_oxygens_on_Hf": 0.3}}, "Si_O_Si_bridges": 39, "oxygens_on_one_Si": 17, "O_O_bonds": 0}, "structure_from_the_learned_potentials": {"cell_angstrom": [10.5, 10.5, 28.0], "elements": "O O O O O O O O O Si O O Si Si O Si Si Si O O O O O O O Si O O O O O Si O O O O O O O O O O Si Si Si O Si O O O Si O O O Si Si O O Si Si Si O Si O Si Si O O Si O Si Si O Hf O O Hf Hf Hf O O Hf Hf O O O O Hf O O O O Hf Hf Hf Hf Hf O O O O Hf Hf O O O Hf O Hf O O O Hf Hf O O Hf O O Hf O Hf O O O Hf Hf O O O O O O Hf O O O O O O O O O O Sm O Sm O Gd O O Gd O O", "tags": "0110111011010100010100100010011100100001110011011111110100010000010011112111221212211112112211111122211222221222112122222212122111112212221211111111111111", "positions_angstrom": [[2.528, 2.356, 7.811], [4.152, 8.835, 9.584], [9.322, 0.532, 10.478], [9.384, 2.866, 5.538], [1.326, 2.285, 12.752], [1.163, 4.515, 11.338], [8.761, 8.147, 15.052], [5.701, 1.542, 8.196], [5.235, 1.959, 10.697], [3.232, 7.496, 9.572], [9.777, 0.232, 5.808], [2.535, 7.26, 11.046], [1.121, 2.605, 8.585], [5.526, 9.376, 16.236], [4.651, 5.591, 5.268], [5.046, 5.304, 8.422], [5.757, 1.38, 6.583], [9.786, 9.72, 9.793], [10.267, 6.33, 7.624], [6.737, 9.779, 15.218], [6.161, 8.542, 7.926], [0.676, 4.146, 8.428], [4.925, 0.325, 12.677], [8.3, 8.687, 6.256], [2.06, 7.514, 8.409], [2.782, 2.344, 6.192], [1.051, 0.606, 14.59], [6.246, 7.569, 5.483], [6.214, 5.723, 7.391], [7.223, 8.628, 12.892], [10.463, 8.591, 10.561], [3.101, 7.896, 12.563], [2.756, 3.814, 5.504], [6.211, 10.37, 6.109], [7.65, 2.479, 9.701], [10.495, 1.789, 7.743], [9.468, 9.701, 8.262], [2.093, 6.323, 6.099], [4.251, 1.66, 5.97], [6.3, 10.133, 10.28], [1.162, 2.13, 10.113], [6.463, 7.626, 10.581], [6.706, 8.83, 6.429], [8.045, 3.649, 6.124], [5.897, 0.69, 11.506], [2.859, 2.552, 15.467], [3.29, 5.213, 6.087], [2.338, 9.296, 12.673], [9.569, 2.748, 11.667], [4.4, 6.385, 9.418], [1.488, 1.706, 15.694], [5.613, 4.064, 9.247], [7.381, 1.276, 12.008], [2.541, 7.041, 13.844], [1.117, 7.121, 7.138], [8.445, 1.827, 10.927], [1.428, 1.684, 5.543], [7.371, 4.934, 5.296], [9.78, 4.975, 8.39], [0.768, 3.007, 11.454], [6.162, 5.963, 5.785], [6.855, 2.518, 6.148], [9.676, 9.382, 6.691], [8.59, 4.231, 7.564], [10.389, 1.69, 6.112], [5.801, 8.755, 9.556], [3.717, 4.89, 7.617], [0.492, 8.458, 6.446], [6.291, 7.459, 12.236], [9.321, 5.423, 9.839], [6.027, 2.537, 9.422], [7.888, 9.28, 14.245], [3.516, 9.094, 22.732], [6.18, 4.314, 14.27], [10.006, 5.456, 15.567], [0.167, 5.356, 18.936], [1.766, 2.693, 22.302], [1.767, 7.942, 22.299], [0.113, 4.408, 17.107], [7.018, 6.653, 22.668], [3.954, 2.668, 18.394], [3.516, 5.278, 21.201], [5.267, 7.941, 22.3], [1.68, 3.324, 17.778], [5.444, 3.722, 16.176], [1.69, 0.701, 16.999], [9.061, 0.237, 16.99], [0.02, 0.028, 21.201], [0.316, 8.27, 18.572], [1.893, 5.701, 16.82], [0.014, 3.844, 22.725], [5.265, 9.408, 20.912], [2.122, 1.636, 18.748], [3.523, 4.187, 17.112], [4.995, 6.885, 18.401], [0.23, 9.738, 17.332], [8.728, 6.278, 14.426], [4.427, 6.025, 16.601], [0.017, 6.654, 22.668], [3.518, 1.404, 22.674], [1.767, 4.157, 20.91], [5.307, 1.121, 18.552], [2.937, 7.383, 15.842], [8.769, 9.412, 20.908], [1.769, 1.431, 20.72], [8.77, 6.683, 20.714], [8.766, 2.691, 22.294], [0.018, 9.095, 22.726], [8.573, 1.413, 18.514], [7.014, 3.842, 22.721], [5.263, 1.429, 20.714], [7.018, 1.402, 22.665], [7.077, 4.289, 17.321], [1.606, 6.783, 18.675], [5.266, 6.68, 20.716], [5.934, 8.356, 17.451], [5.265, 2.692, 22.295], [8.766, 4.16, 20.907], [8.772, 1.432, 20.712], [0.016, 5.277, 21.2], [1.769, 6.679, 20.716], [7.017, 0.026, 21.199], [0.119, 0.63, 19.019], [3.517, 3.845, 22.727], [4.316, 8.698, 15.395], [7.016, 5.277, 21.199], [3.517, 0.027, 21.205], [8.945, 3.412, 17.695], [6.774, 2.485, 18.23], [3.179, 7.871, 17.956], [3.486, 5.411, 18.997], [3.498, 0.226, 19.143], [1.77, 9.406, 20.908], [8.768, 7.944, 22.296], [7.078, 0.171, 19.112], [3.516, 6.652, 22.671], [0.017, 1.403, 22.671], [5.264, 4.159, 20.905], [1.189, 8.547, 15.907], [7.017, 9.093, 22.725], [4.759, 3.419, 13.338], [0.198, 2.711, 15.729], [10.011, 6.96, 13.013], [6.548, 5.499, 18.748], [0.524, 8.989, 13.862], [5.077, 0.309, 16.806], [0.232, 6.393, 11.107], [6.79, 6.087, 13.032], [3.451, 1.779, 13.387], [9.046, 10.332, 13.801], [4.707, 7.71, 12.478], [9.564, 1.98, 13.964], [7.887, 3.408, 14.103], [7.269, 5.528, 15.709]]}, "structure_after_r2SCAN": {"cell_angstrom": [10.5, 10.5, 28.0], "elements": "O O O O O O O O O Si O O Si Si O Si Si Si O O O O O O O Si O O O O O Si O O O O O O O O O O Si Si Si O Si O O O Si O O O Si Si O O Si Si Si O Si O Si Si O O Si O Si Si O Hf O O Hf Hf Hf O O Hf Hf O O O O Hf O O O O Hf Hf Hf Hf Hf O O O O Hf Hf O O O Hf O Hf O O O Hf Hf O O Hf O O Hf O Hf O O O Hf Hf O O O O O O Hf O O O O O O O O O O Sm O Sm O Gd O O Gd O O", "tags": "0110111011010100010100100010011100100001110011011111110100010000010011112111221212211112112211111122211222221222112122222212122111112212221211111111111111", "positions_angstrom": [[2.528, 2.356, 7.811], [4.172, 8.861, 9.572], [9.364, 0.628, 10.381], [9.384, 2.866, 5.538], [1.461, 2.035, 12.677], [1.214, 4.417, 11.435], [8.572, 8.08, 15.254], [5.701, 1.542, 8.196], [5.288, 1.894, 10.692], [3.23, 7.533, 9.564], [9.777, 0.232, 5.808], [2.485, 7.376, 11.012], [1.121, 2.605, 8.585], [5.186, 9.274, 16.177], [4.651, 5.591, 5.268], [5.046, 5.304, 8.422], [5.757, 1.38, 6.583], [9.741, 9.741, 9.808], [10.267, 6.33, 7.624], [6.449, 9.659, 15.215], [6.161, 8.542, 7.926], [0.676, 4.146, 8.428], [5.079, 0.116, 12.634], [8.3, 8.687, 6.256], [2.06, 7.514, 8.409], [2.782, 2.344, 6.192], [0.785, 0.526, 14.533], [6.246, 7.569, 5.483], [6.214, 5.723, 7.391], [7.125, 8.229, 13.1], [10.349, 8.641, 10.679], [3.039, 7.97, 12.537], [2.756, 3.814, 5.504], [6.211, 10.37, 6.109], [7.665, 2.547, 9.698], [10.495, 1.789, 7.743], [9.468, 9.701, 8.262], [2.093, 6.323, 6.099], [4.251, 1.66, 5.97], [6.423, 10.093, 10.241], [1.136, 2.116, 10.093], [6.393, 7.58, 10.607], [6.706, 8.83, 6.429], [8.045, 3.649, 6.124], [5.979, 0.637, 11.48], [2.599, 2.449, 15.495], [3.29, 5.213, 6.087], [2.447, 9.457, 12.669], [9.606, 2.737, 11.747], [4.375, 6.393, 9.403], [1.199, 1.638, 15.634], [5.584, 4.052, 9.246], [7.45, 1.277, 11.973], [2.221, 7.136, 13.685], [1.117, 7.121, 7.138], [8.494, 1.89, 10.899], [1.428, 1.684, 5.543], [7.371, 4.934, 5.296], [9.78, 4.975, 8.39], [0.845, 2.895, 11.521], [6.162, 5.963, 5.785], [6.855, 2.518, 6.148], [9.676, 9.382, 6.691], [8.59, 4.231, 7.564], [10.389, 1.69, 6.112], [5.819, 8.739, 9.561], [3.717, 4.89, 7.617], [0.492, 8.458, 6.446], [6.157, 7.244, 12.227], [9.288, 5.379, 9.837], [6.038, 2.533, 9.428], [7.675, 9.133, 14.367], [3.188, 8.988, 22.606], [5.81, 4.105, 14.21], [9.563, 5.304, 15.494], [-0.156, 5.261, 18.822], [1.439, 2.587, 22.176], [1.44, 7.836, 22.174], [-0.195, 4.315, 17.017], [6.691, 6.547, 22.543], [3.627, 2.555, 18.304], [3.188, 5.172, 21.076], [4.94, 7.835, 22.175], [1.346, 3.214, 17.716], [5.088, 3.611, 16.112], [1.326, 0.598, 16.921], [8.764, 0.236, 16.832], [-0.307, -0.078, 21.075], [-0.0, 8.146, 18.425], [1.54, 5.598, 16.682], [-0.313, 3.738, 22.6], [4.938, 9.302, 20.786], [1.806, 1.516, 18.646], [3.194, 4.032, 16.998], [4.677, 6.724, 18.3], [-0.128, 9.626, 17.21], [8.346, 6.286, 14.426], [4.082, 5.908, 16.481], [-0.31, 6.548, 22.542], [3.191, 1.298, 22.548], [1.44, 4.051, 20.784], [4.99, 1.027, 18.443], [2.632, 7.28, 15.789], [8.442, 9.306, 20.782], [1.442, 1.325, 20.594], [8.443, 6.577, 20.588], [8.439, 2.585, 22.169], [-0.31, 8.989, 22.6], [8.254, 1.329, 18.405], [6.687, 3.736, 22.596], [4.936, 1.323, 20.588], [6.691, 1.296, 22.539], [6.793, 4.157, 17.168], [1.282, 6.671, 18.571], [4.939, 6.574, 20.591], [5.556, 8.248, 17.389], [4.938, 2.586, 22.17], [8.439, 4.054, 20.781], [8.445, 1.326, 20.586], [-0.311, 5.171, 21.074], [1.442, 6.573, 20.591], [6.69, -0.08, 21.074], [-0.225, 0.459, 18.912], [3.19, 3.739, 22.602], [4.005, 8.603, 15.285], [6.688, 5.171, 21.074], [3.19, -0.079, 21.08], [8.654, 3.299, 17.615], [6.459, 2.356, 18.041], [2.855, 7.742, 17.824], [3.153, 5.322, 18.886], [3.183, 0.127, 19.026], [1.442, 9.3, 20.782], [8.441, 7.838, 22.171], [6.751, 0.088, 18.988], [3.189, 6.546, 22.546], [-0.31, 1.297, 22.546], [4.937, 4.052, 20.78], [0.95, 8.478, 15.823], [6.69, 8.987, 22.599], [4.508, 3.068, 13.302], [-0.066, 2.666, 15.618], [9.695, 6.864, 13.042], [6.213, 5.343, 18.586], [0.367, 8.92, 13.72], [4.71, 0.231, 16.679], [0.201, 6.31, 11.219], [6.566, 5.783, 12.873], [3.34, 1.252, 13.496], [8.769, 10.164, 13.778], [4.599, 7.574, 12.504], [9.124, 1.826, 14.009], [7.435, 3.074, 14.311], [6.858, 5.449, 15.577]]}, "notes_on_the_results": {"known_limit": "Where our DFT code holds a lanthanide's 4f shell in the core, it uses pslibrary's PAW files with an added f projector. That projector was set by agreement with VASP, so a repeat in VASP isn't wholly independent. "}, "run_times": ["melt and quench of 2 cells with the learned potential PET-MAD, 64 runs (154 atoms): 2,703 to 4,880 s each on 4 vCPUs (AMD EPYC).", "r²SCAN relaxation in VASP, 128 runs (154 atoms): 825 to 3,685 s each on 16 vCPUs (AMD EPYC, Intel Xeon).", "HSE06 single point in VASP, 4 runs (154 atoms): 1,452 to 1,565 s each on 16 vCPUs (AMD EPYC)."]}